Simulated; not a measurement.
{"material": "amorphous SiO₂/largely crystalline HfO₂ with an oxide layer of 75% Al and 25% Sr", "family": "dipole layers between amorphous silica and largely crystalline hafnia", "design": {"dopant": "Al", "codopant": "Sr", "share": 25}, "added_cations_1e14_per_cm2": {"Al": 5.44, "Sr": 1.81}, "method": "Learned potentials made this structure. NEP89 quenched the two films, and PET-MAD relaxed them, and then, with every mass set to 25 u, melted the middle of the stack at 5000 K, held it at 3200 K for 4.5 ps, cooled it to 1400 K in 9 ps and then to 100 K, and relaxed it. r²SCAN at 500 eV (PAW, Γ point, dipole correction) then relaxed it for up to 12 steps, towards 0.12 eV/Å. Atoms tagged 0 stayed where the potentials put them, and those tagged 2 moved as one body. The undoped stacks' and crystalline oxides' values were calculated beforehand in the DFT code, with the same PAW files. A threshold shift is the vacuum step of a blank, which is the same stack with a layer of HfO₂, less this stack's.", "check_against_measurements": "This method missed its check: for six elements, differences between mean shifts were 0.32 V off, where 0.25 was allowed and predicting no change gives 0.44. That supports a large change's direction, and not its size. The other quantities are unchecked. Measured with Al alone, in other stacks: +40 mV for each 10¹⁴/cm² (Suarez-Segovia et al., IEEE Electron Device Letters), and +0.12 V for 0.56 nm of its oxide (Zheng et al., IEEE Transactions on Electron Devices, 2022). Measured with Sr alone, in other stacks: the most negative of five caps of unknown dose (Kirsch et al., Applied Physics Letters, 2008), whose shifts were 0.25 to 0.6 V in size (Sivasubramani et al., VLSI Symposium 2007).", "limits": "There is no silicon channel, gate metal or fixed charge, and the layer was put at the interface by hand. The potentials have no explicit long-range electrostatics. PET-MAD's energies favour large dipoles more than r²SCAN's do, so it probably exaggerates differences between layers. The slab's free faces can set its gap. The melt's height is fixed by an assumed volume for each oxide, which the added thickness mostly repeats.", "note": "This is one small glass. Its step scatters from glass to glass by 0.6 to 1.2 V, depending on the layer, so only the mean of many is a prediction. A state's shares are as the DFT code divides it among the atoms, and another division would give other shares.", "zero_of_the_shifts": "The blank only adds HfO₂ to HfO₂, which should shift nothing, yet its vacuum step lies 0.26 ± 0.05 V from that of the stack with no layer, for an unknown cause. So the zero of these shifts is unsure by about that much, and those from the blank were mostly more negative than the measured ones. This layer's mean shift is negative from the blank and positive from the stack with no layer, so the calculation doesn't show which way it moves a threshold.", "threshold_shift_of_all_cells_V": {"mean": -0.218, "standard_error": 0.081, "cells": 128, "mean_from_the_stack_with_no_layer": 0.046}, "r2SCAN": {"vacuum_step_hafnia_less_silica_eV": -1.59, "slab_gap_eV": 3.691, "highest_filled_state_shares": {"O": 0.95, "Si": 0.04, "Hf": 0.01, "Sr": 0.01, "Al": 0.0}, "lowest_empty_state_shares": {"O": 0.4, "Si": 0.0, "Hf": 0.6, "Sr": 0.0, "Al": 0.0}, "threshold_shift_V": 0.176, "largest_force_left_eV_per_angstrom": 0.166, "dopants": {"Al": {"effective_coordination_number": 4.52, "oxygen_bond_angstrom": 1.818, "share_of_its_oxygens_on_Si": 0.36, "share_of_its_oxygens_on_Hf": 0.68}, "Sr": {"effective_coordination_number": 4.92, "oxygen_bond_angstrom": 2.53, "share_of_its_oxygens_on_Si": 0.44, "share_of_its_oxygens_on_Hf": 0.56}}, "Si_O_Si_bridges": 43, "oxygens_on_one_Si": 10, "O_O_bonds": 0}, "structure_from_the_learned_potentials": {"cell_angstrom": [10.5, 10.5, 28.0], "elements": "O O O O O Si Si O Si Si Si O Si Si O O O Si O Si Si O O Si Si Si O O O O O Si O O O O O O O O Si O O O Si O O O O O O O O Si O O O Si Si O Si Si Si O Si O Si O O O O O Hf O O O Hf O Hf O O O O O O O Hf O O O Hf Hf O O O O Hf O O O O O O Hf Hf O Hf O Hf O O Hf O O Hf Hf O O Hf O Hf O Hf O Hf O Hf O O Hf O Hf O O Hf O O O O O O O Hf Hf Sr Al O Al O Al Al Al O O O O O O O O Sr O Al", "tags": "1010110000001111001011010011000100110011101000010101110010110100101101102112222212121122122122212121111111122221112221122112111222121212212112111111111111111111111", "positions_angstrom": [[9.512, 7.318, 10.298], [6.463, 9.793, 5.007], [7.866, 5.667, 11.863], [7.145, 3.904, 5.387], [5.112, 4.793, 10.952], [9.448, 0.685, 8.826], [5.062, 9.721, 5.845], [4.737, 3.018, 5.931], [2.286, 0.317, 5.924], [1.471, 7.931, 7.193], [6.609, 5.971, 8.28], [3.157, 4.156, 7.661], [9.928, 4.828, 13.639], [9.291, 5.88, 11.04], [1.167, 8.061, 8.749], [4.104, 3.682, 13.253], [5.326, 6.929, 7.905], [5.747, 4.28, 6.122], [2.929, 6.316, 12.274], [3.699, 2.698, 7.12], [0.204, 8.403, 9.992], [4.778, 2.149, 11.119], [3.79, 0.089, 5.288], [4.997, 2.384, 12.71], [8.681, 3.822, 5.955], [6.807, 9.943, 8.274], [10.089, 9.904, 9.678], [3.833, 7.992, 10.351], [4.597, 8.189, 5.735], [6.177, 4.528, 7.673], [0.676, 4.201, 8.299], [3.869, 1.807, 9.836], [8.748, 3.639, 7.575], [8.982, 10.395, 5.067], [10.319, 5.685, 12.276], [6.826, 6.323, 9.817], [1.889, 9.407, 6.636], [8.011, 6.479, 7.559], [9.832, 2.127, 9.488], [7.816, 0.59, 8.855], [2.192, 4.281, 8.978], [4.516, 2.015, 8.339], [4.412, 1.156, 13.587], [9.978, 0.842, 7.284], [9.97, 1.032, 5.668], [5.452, 10.163, 7.384], [8.366, 7.775, 5.244], [2.584, 2.904, 9.849], [2.732, 6.909, 6.941], [1.311, 8.025, 11.157], [0.962, 0.732, 5.06], [5.078, 9.629, 12.067], [3.682, 0.167, 9.986], [2.601, 7.02, 10.834], [9.45, 2.54, 5.308], [2.49, 1.681, 6.798], [5.727, 6.292, 12.723], [7.912, 9.303, 5.586], [4.661, 9.424, 10.514], [6.064, 9.347, 9.627], [9.066, 6.73, 6.299], [6.356, 5.74, 11.234], [4.341, 6.862, 6.596], [4.889, 5.607, 5.691], [4.621, 9.99, 13.648], [9.337, 5.275, 5.618], [9.758, 3.628, 8.842], [7.846, 7.99, 13.673], [0.046, 7.358, 6.629], [2.34, 5.697, 9.82], [9.277, 4.665, 9.983], [7.828, 9.237, 7.219], [9.584, 9.418, 21.453], [1.149, 4.073, 17.415], [6.631, 4.362, 17.812], [0.197, 0.668, 21.174], [6.916, 7.668, 22.544], [5.765, 2.418, 22.984], [4.325, 2.416, 21.464], [2.956, 9.41, 22.926], [9.368, 9.496, 18.937], [0.512, 5.919, 22.989], [8.541, 5.462, 14.335], [5.765, 5.922, 22.984], [4.058, 2.436, 19.367], [9.319, 2.413, 19.422], [6.917, 4.169, 22.549], [2.955, 5.913, 22.937], [3.476, 5.792, 15.602], [0.198, 4.167, 21.177], [9.582, 2.419, 21.456], [2.631, 7.698, 18.845], [2.919, 0.667, 20.978], [5.445, 4.166, 21.168], [2.956, 2.409, 22.942], [3.925, 7.852, 17.218], [9.583, 5.919, 21.452], [4.533, 0.641, 17.531], [0.513, 2.416, 22.993], [5.852, 9.758, 14.718], [6.768, 9.616, 19.149], [9.719, 1.286, 17.232], [1.794, 0.41, 17.025], [5.459, 2.447, 17.9], [7.884, 9.396, 14.954], [8.352, 0.899, 14.489], [0.32, 9.663, 17.32], [5.446, 7.665, 21.158], [4.328, 5.914, 21.463], [2.922, 7.654, 20.978], [8.204, 2.422, 22.921], [7.981, 7.78, 18.636], [1.54, 2.264, 19.005], [3.997, 5.803, 19.056], [1.665, 7.664, 22.563], [1.663, 4.163, 22.569], [8.173, 4.168, 20.965], [9.826, 9.327, 15.675], [4.803, 5.912, 17.024], [8.172, 0.672, 20.964], [6.913, 0.669, 22.547], [9.273, 6.158, 19.355], [2.789, 0.579, 18.771], [8.204, 9.419, 22.914], [2.692, 4.104, 18.878], [9.197, 4.081, 17.735], [8.04, 0.646, 18.893], [2.92, 4.156, 20.985], [0.514, 9.416, 22.991], [4.33, 9.415, 21.455], [6.817, 2.358, 19.378], [1.665, 0.664, 22.565], [9.523, 3.32, 13.195], [0.201, 7.669, 21.169], [0.08, 5.849, 17.817], [5.765, 9.418, 22.977], [8.205, 5.922, 22.916], [4.098, 9.315, 19.311], [8.175, 7.666, 20.962], [1.529, 5.894, 19.204], [6.195, 7.165, 18.186], [5.443, 0.668, 21.162], [7.904, 5.022, 16.291], [5.42, 9.227, 17.622], [2.508, 3.646, 15.224], [7.116, 6.462, 13.859], [6.566, 2.677, 12.933], [8.075, 2.515, 13.716], [8.846, 6.682, 16.988], [0.044, 2.703, 18.099], [8.413, 1.633, 16.098], [4.25, 5.215, 12.452], [1.584, 9.423, 19.09], [7.068, 1.242, 17.14], [7.35, 8.953, 16.835], [0.589, 5.032, 14.715], [3.314, 9.217, 14.062], [1.045, 7.624, 17.299], [7.972, 3.176, 15.424], [4.054, 3.824, 17.245], [2.002, 7.415, 14.567], [6.321, 5.997, 15.484], [7.965, 3.751, 19.141]]}, "structure_after_r2SCAN": {"cell_angstrom": [10.5, 10.5, 28.0], "elements": "O O O O O Si Si O Si Si Si O Si Si O O O Si O Si Si O O Si Si Si O O O O O Si O O O O O O O O Si O O O Si O O O O O O O O Si O O O Si Si O Si Si Si O Si O Si O O O O O Hf O O O Hf O Hf O O O O O O O Hf O O O Hf Hf O O O O Hf O O O O O O Hf Hf O Hf O Hf O O Hf O O Hf Hf O O Hf O Hf O Hf O Hf O Hf O O Hf O Hf O O Hf O O O O O O O Hf Hf Sr Al O Al O Al Al Al O O O O O O O O Sr O Al", "tags": "1010110000001111001011010011000100110011101000010101110010110100101101102112222212121122122122212121111111122221112221122112111222121212212112111111111111111111111", "positions_angstrom": [[9.508, 7.394, 10.197], [6.463, 9.793, 5.007], [7.893, 5.752, 11.808], [7.145, 3.904, 5.387], [5.047, 4.916, 11.194], [9.454, 0.704, 8.826], [5.062, 9.721, 5.845], [4.737, 3.018, 5.931], [2.286, 0.317, 5.924], [1.471, 7.931, 7.193], [6.609, 5.971, 8.28], [3.157, 4.156, 7.661], [10.242, 4.935, 13.406], [9.294, 5.951, 10.913], [1.202, 8.093, 8.744], [4.453, 3.692, 13.299], [5.326, 6.929, 7.905], [5.747, 4.28, 6.122], [2.994, 6.393, 12.285], [3.699, 2.698, 7.12], [0.248, 8.447, 9.98], [4.863, 2.198, 11.062], [3.79, 0.089, 5.288], [5.33, 2.515, 12.576], [8.681, 3.822, 5.955], [6.807, 9.943, 8.274], [10.135, 9.953, 9.685], [3.862, 8.019, 10.35], [4.597, 8.189, 5.735], [6.177, 4.528, 7.673], [0.676, 4.201, 8.299], [3.896, 1.825, 9.843], [8.748, 3.639, 7.575], [8.982, 10.395, 5.067], [10.459, 5.773, 12.017], [6.803, 6.316, 9.808], [1.889, 9.407, 6.636], [8.011, 6.479, 7.559], [9.824, 2.148, 9.494], [7.822, 0.591, 8.852], [2.201, 4.283, 8.984], [4.516, 2.015, 8.339], [5.038, 1.23, 13.554], [9.978, 0.842, 7.284], [9.97, 1.032, 5.668], [5.452, 10.163, 7.384], [8.366, 7.775, 5.244], [2.596, 2.901, 9.851], [2.732, 6.909, 6.941], [1.349, 8.048, 11.141], [0.962, 0.732, 5.06], [5.233, 9.61, 12.054], [3.728, 0.186, 10.044], [2.654, 7.01, 10.832], [9.45, 2.54, 5.308], [2.49, 1.681, 6.798], [5.861, 6.626, 12.664], [7.912, 9.303, 5.586], [4.709, 9.428, 10.524], [6.091, 9.332, 9.617], [9.066, 6.73, 6.299], [6.296, 5.851, 11.249], [4.341, 6.862, 6.596], [4.889, 5.607, 5.691], [4.89, 10.074, 13.619], [9.337, 5.275, 5.618], [9.754, 3.638, 8.83], [8.185, 8.113, 13.327], [0.046, 7.358, 6.629], [2.354, 5.709, 9.806], [9.212, 4.704, 9.912], [7.828, 9.237, 7.219], [9.855, 9.468, 20.949], [1.403, 4.106, 16.968], [6.882, 4.419, 17.426], [0.468, 0.718, 20.669], [7.186, 7.718, 22.04], [6.035, 2.468, 22.479], [4.596, 2.466, 20.96], [3.227, 9.459, 22.422], [9.648, 9.538, 18.56], [0.783, 5.968, 22.485], [8.878, 5.584, 14.075], [6.036, 5.971, 22.479], [4.315, 2.517, 18.861], [9.55, 2.422, 18.928], [7.187, 4.218, 22.045], [3.226, 5.963, 22.433], [3.959, 5.835, 14.741], [0.468, 4.216, 20.672], [9.852, 2.468, 20.952], [2.929, 7.765, 18.347], [3.19, 0.716, 20.474], [5.716, 4.216, 20.663], [3.227, 2.458, 22.438], [4.156, 7.861, 16.648], [9.854, 5.968, 20.948], [4.786, 0.724, 17.048], [0.783, 2.465, 22.489], [6.061, 9.608, 14.759], [6.956, 9.642, 18.689], [9.972, 1.317, 16.746], [2.023, 0.528, 16.569], [5.702, 2.533, 17.4], [8.362, 9.485, 14.602], [8.596, 0.979, 14.069], [0.589, 9.753, 16.9], [5.717, 7.714, 20.654], [4.598, 5.964, 20.959], [3.193, 7.704, 20.473], [8.474, 2.472, 22.417], [8.254, 7.854, 18.204], [1.796, 2.325, 18.563], [4.283, 5.897, 18.548], [1.935, 7.713, 22.058], [1.934, 4.213, 22.065], [8.443, 4.218, 20.46], [10.295, 9.332, 15.125], [5.058, 6.01, 16.461], [8.443, 0.722, 20.46], [7.184, 0.719, 22.042], [9.58, 6.245, 18.873], [3.08, 0.642, 18.285], [8.474, 9.469, 22.41], [2.953, 4.176, 18.4], [9.472, 4.141, 17.316], [8.228, 0.62, 18.394], [3.191, 4.206, 20.481], [0.784, 9.466, 22.486], [4.6, 9.464, 20.951], [7.037, 2.366, 18.902], [1.936, 0.714, 22.06], [9.922, 3.397, 12.986], [0.471, 7.719, 20.664], [0.369, 5.92, 17.326], [6.036, 9.468, 22.472], [8.475, 5.972, 22.412], [4.351, 9.353, 18.747], [8.445, 7.716, 20.457], [1.816, 5.953, 18.708], [6.486, 7.291, 17.514], [5.714, 0.718, 20.658], [8.173, 5.097, 15.944], [5.725, 9.297, 16.977], [2.644, 3.495, 14.85], [7.45, 6.58, 13.519], [6.91, 2.862, 12.523], [8.393, 2.635, 13.321], [9.129, 6.784, 16.551], [0.299, 2.74, 17.659], [8.641, 1.733, 15.674], [4.376, 5.479, 12.942], [1.847, 9.495, 18.595], [7.284, 1.338, 16.664], [7.913, 9.23, 16.537], [0.894, 5.18, 14.484], [3.472, 9.549, 14.052], [1.337, 7.699, 16.838], [8.219, 3.272, 15.024], [4.28, 3.959, 16.733], [2.124, 7.674, 14.242], [6.63, 6.06, 15.102], [8.193, 3.738, 18.679]]}, "run_times": ["melt and quench of 2 cells with the learned potential PET-MAD, 64 runs (163 atoms): 3,071 to 5,896 s each on 4 vCPUs (AMD EPYC, Intel Xeon).", "r²SCAN relaxation, 128 runs (163 atoms): 116 to 960 s each on 16 vCPUs (AMD EPYC, Intel Xeon).", "HSE06 single point, 4 runs (163 atoms): 497 to 855 s each on 16 vCPUs (AMD EPYC, Intel Xeon)."]}